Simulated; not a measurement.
{"material": "amorphous Mg₀.₇Dy₀.₃O₁.₁₅ on GaN", "family": "amorphous insulators on GaN and silicon carbide", "design": {"channel": "GaN", "host": "Mg", "guest": "Dy", "share": 0.3, "nitrogen": 0}, "what": "one cell of amorphous Mg₀.₇Dy₀.₃O₁.₁₅", "formula": "Dy16Mg38O62", "method": "Quenched from the melt with the learned potential PET-MAD, which also gave the vibrations, and relaxed with its cell in r²SCAN (our DFT code). The gap with vibrations is from one snapshot, so its difference from the gap at rest is noisy. A gap is at Γ. It passes over one filled level for every 20 anions, and up to as many empty ones that are spread over fewer than ten atoms. The optical permittivity is from r²SCAN in VASP.", "check_against_measurements": {"summary": "Barriers for holes were compared with 18 photoemission values from three groups, mostly of simple oxides on GaN. A change of insulator within one group's values was 0.63 eV off, against 1.03 eV for predicting no change, but among the metal oxides alone it was hardly better than predicting no change. Barriers for electrons failed the same check (1.6 eV off, no better than no change), and oxynitrides, the interface's own dipole and the other properties are unchecked.", "properties": {"barrier for holes": {"bar": "missed, with an error in a change of 0.63 eV, where 0.5 was allowed and predicting no change gives 1.03", "least_change_taken_as_resolved": "0.65 eV"}}, "failed": {"barrier for electrons": "an error in a change of 1.63 eV, against a bar of 0.50 and 1.60 for predicting no change"}}, "known_limit": "Against 12 measured cases on GaN and SiC, ten of this method's conduction edges were within about 0.8 eV, as often high as low. MgO's was about 3 eV too low, and that of an oxide of Al and Ti 1.5 eV too high. So a change in the barrier for electrons between insulators was no better than predicting none. Where our DFT code holds a lanthanide's 4f shell in the core, it uses pslibrary's PAW files with an added f projector. That projector was set by agreement with VASP, so a repeat in VASP isn't wholly independent.", "caveats": ["The learned potential treated Dy as Y. DFT has Dy with its 4f shell in the core, so the edges leave out any 4f levels.", "By our own rule, a cell is partly crystallised if its cations' strongest Bragg peak is over half a perfect crystal's. Glassy ones have 0.15 to 0.4 of it, and some lie between.", "The hybrid's gaps of these glasses can miss those of real films by about 2 eV either way. Silica's is 9.9 eV against a measured 8.9 (Afanas'ev and Stesmans, 2000), and MgO's barriers on GaN are 2.3 eV for holes and 0.1 for electrons, against a measured 1.2 and 2.8 (Supardan and colleagues, 2019)."], "quench_ps": 14.1, "partly_crystallised": false, "density_g_cm3": 5.02, "optical_permittivity_zz": 3.26, "gap_ev": {"r2scan": 3.321, "hse06": 4.267, "dielectric_dependent_pbe0": 5.509, "dielectric_dependent_pbe0_with_vibrations": 5.171}, "cations": {"Dy": {"anions_around": 6.25, "median_bond_angstrom": 2.281}, "Mg": {"anions_around": 4.368, "median_bond_angstrom": 2.0}}, "largest_force_left_ev_angstrom": 0.036, "structure_from_learned_potential": {"lattice_angstrom": [[11.492, 0.0, 0.0], [0.0, 11.492, 0.0], [0.0, 0.0, 11.492]], "sites_fractional": [["O", 0.0463, 0.5072, 0.0761], ["Dy", 0.8372, 0.2387, 0.1154], ["O", 0.0911, 0.7831, 0.3838], ["O", 0.0213, 0.2397, 0.0755], ["Mg", 0.6492, 0.2585, 0.5908], ["O", 0.9492, 0.5646, 0.8152], ["Mg", 0.6265, 0.722, 0.0913], ["Mg", 0.7553, 0.8712, 0.6565], ["Mg", 0.2927, 0.8262, 0.6425], ["Mg", 0.4466, 0.9338, 0.3892], ["O", 0.0636, 0.7846, 0.8627], ["Mg", 0.3497, 0.6304, 0.4388], ["O", 0.3776, 0.2104, 0.9613], ["Mg", 0.5375, 0.1647, 0.9967], ["O", 0.2704, 0.1896, 0.7494], ["Mg", 0.6405, 0.9848, 0.198], ["Dy", 0.5015, 0.4495, 0.0447], ["Mg", 0.2795, 0.2632, 0.0928], ["O", 0.0654, 0.3093, 0.8225], ["Mg", 0.7506, 0.0271, 0.9375], ["O", 0.1985, 0.7246, 0.09], ["O", 0.7251, 0.0391, 0.651], ["Mg", 0.7178, 0.0098, 0.4678], ["Mg", 0.3752, 0.5743, 0.8022], ["O", 0.3894, 0.7333, 0.7475], ["Mg", 0.7431, 0.3189, 0.8651], ["O", 0.097, 0.4841, 0.6443], ["O", 0.1218, 0.0377, 0.3491], ["Mg", 0.2585, 0.1, 0.9005], ["O", 0.8981, 0.6525, 0.2445], ["Mg", 0.1106, 0.2007, 0.6916], ["Mg", 0.2051, 0.5603, 0.0224], ["O", 0.5021, 0.5924, 0.9153], ["O", 0.3704, 0.8068, 0.4853], ["O", 0.5819, 0.0246, 0.9029], ["O", 0.6452, 0.792, 0.77], ["O", 0.2152, 0.5489, 0.8583], ["Dy", 0.8193, 0.5428, 0.1027], ["Mg", 0.0071, 0.9099, 0.314], ["O", 0.3829, 0.1103, 0.4182], ["Mg", 0.1993, 0.4084, 0.7637], ["Mg", 0.6468, 0.6223, 0.8305], ["Mg", 0.6348, 0.5224, 0.5353], ["O", 0.9815, 0.0979, 0.6521], ["Dy", 0.3511, 0.0954, 0.6095], ["Dy", 0.1266, 0.8869, 0.0015], ["Mg", 0.006, 0.1777, 0.9161], ["O", 0.3031, 0.4553, 0.4456], ["O", 0.1429, 0.7511, 0.6432], ["Mg", 0.0712, 0.1075, 0.1848], ["O", 0.6741, 0.8348, 0.5113], ["Dy", 0.5276, 0.7614, 0.6093], ["O", 0.5189, 0.1093, 0.1584], ["O", 0.7049, 0.5719, 0.391], ["Mg", 0.4214, 0.4295, 0.5624], ["Dy", 0.0941, 0.6488, 0.2418], ["O", 0.8557, 0.8999, 0.9444], ["O", 0.2182, 0.0931, 0.0951], ["O", 0.2071, 0.9685, 0.5877], ["O", 0.7064, 0.5578, 0.6853], ["Dy", 0.7749, 0.7467, 0.3718], ["Dy", 0.4718, 0.8449, 0.88], ["O", 0.9111, 0.8211, 0.6722], ["Dy", 0.5373, 0.2012, 0.3426], ["Mg", 0.1056, 0.6358, 0.7631], ["O", 0.9394, 0.1966, 0.2878], ["O", 0.4804, 0.5924, 0.5442], ["O", 0.7139, 0.1841, 0.4422], ["O", 0.5896, 0.3151, 0.9375], ["Mg", 0.0703, 0.37, 0.1884], ["O", 0.3707, 0.4192, 0.7259], ["Mg", 0.8871, 0.5176, 0.3722], ["O", 0.1497, 0.2212, 0.5176], ["Mg", 0.0138, 0.7398, 0.5382], ["Dy", 0.1209, 0.4083, 0.4779], ["O", 0.4807, 0.8162, 0.0794], ["Mg", 0.328, 0.4382, 0.2691], ["Mg", 0.4242, 0.2767, 0.8025], ["O", 0.2148, 0.2928, 0.2536], ["O", 0.8375, 0.3919, 0.9873], ["Mg", 0.5778, 0.0466, 0.7334], ["O", 0.8339, 0.1669, 0.8897], ["Dy", 0.0625, 0.9254, 0.718], ["Dy", 0.3752, 0.9942, 0.1175], ["O", 0.3311, 0.8941, 0.2691], ["Dy", 0.9857, 0.1147, 0.4603], ["O", 0.746, 0.6616, 0.971], ["Dy", 0.8759, 0.7422, 0.8502], ["O", 0.9018, 0.6257, 0.503], ["O", 0.0537, 0.4814, 0.3171], ["O", 0.5668, 0.3672, 0.4871], ["O", 0.7851, 0.3893, 0.2411], ["Mg", 0.8232, 0.2901, 0.3746], ["O", 0.3116, 0.4383, 0.0851], ["O", 0.3148, 0.9384, 0.9393], ["Mg", 0.837, 0.1513, 0.716], ["O", 0.45, 0.9457, 0.6797], ["O", 0.9148, 0.3761, 0.4838], ["O", 0.0983, 0.0414, 0.8717], ["O", 0.0094, 0.9388, 0.1506], ["Mg", 0.8487, 0.9079, 0.1103], ["O", 0.7752, 0.3101, 0.6972], ["O", 0.5905, 0.0055, 0.3555], ["Dy", 0.8846, 0.4829, 0.6493], ["O", 0.3039, 0.6162, 0.2763], ["O", 0.8786, 0.9499, 0.4146], ["Mg", 0.6262, 0.4649, 0.288], ["O", 0.719, 0.8289, 0.1964], ["Mg", 0.3474, 0.745, 0.1775], ["O", 0.5129, 0.1932, 0.6784], ["Mg", 0.9943, 0.4365, 0.9226], ["O", 0.6242, 0.559, 0.1456], ["Mg", 0.2314, 0.1714, 0.371], ["Mg", 0.2198, 0.8951, 0.4149], ["O", 0.7612, 0.0632, 0.108], ["O", 0.4935, 0.3653, 0.239]]}, "structure_after_r2scan": {"lattice_angstrom": [[11.631, -0.252, 0.071], [-0.252, 11.242, -0.147], [0.071, -0.147, 11.431]], "sites_fractional": [["O", 0.0573, 0.5006, 0.0882], ["Dy", 0.8361, 0.2344, 0.12], ["O", 0.0828, 0.7797, 0.3881], ["O", 0.0165, 0.2353, 0.0693], ["Mg", 0.6481, 0.2699, 0.5858], ["O", 0.9612, 0.5501, 0.8274], ["Mg", 0.6132, 0.7119, 0.0713], ["Mg", 0.7552, 0.8706, 0.6557], ["Mg", 0.287, 0.8317, 0.6456], ["Mg", 0.4378, 0.939, 0.3856], ["O", 0.0557, 0.7775, 0.8614], ["Mg", 0.3532, 0.6325, 0.443], ["O", 0.3791, 0.2164, 0.9648], ["Mg", 0.5363, 0.1682, 0.9924], ["O", 0.2666, 0.2101, 0.7543], ["Mg", 0.6231, 0.9693, 0.1744], ["Dy", 0.5025, 0.4478, 0.0556], ["Mg", 0.273, 0.2685, 0.0928], ["O", 0.0544, 0.3038, 0.8215], ["Mg", 0.7431, 0.0229, 0.9219], ["O", 0.2028, 0.7267, 0.0905], ["O", 0.7191, 0.0399, 0.6471], ["Mg", 0.7121, 0.0127, 0.4627], ["Mg", 0.3778, 0.5824, 0.8156], ["O", 0.3821, 0.7373, 0.7488], ["Mg", 0.744, 0.3213, 0.8701], ["O", 0.1157, 0.4676, 0.656], ["O", 0.118, 0.0346, 0.3428], ["Mg", 0.257, 0.1042, 0.8989], ["O", 0.903, 0.6715, 0.2467], ["Mg", 0.1064, 0.2006, 0.6895], ["Mg", 0.2112, 0.5568, 0.0294], ["O", 0.5023, 0.6156, 0.9361], ["O", 0.3633, 0.8102, 0.4843], ["O", 0.5762, 0.0303, 0.8934], ["O", 0.6312, 0.7949, 0.7658], ["O", 0.2223, 0.5421, 0.8664], ["Dy", 0.8113, 0.5505, 0.1083], ["Mg", 0.0007, 0.8991, 0.3052], ["O", 0.3862, 0.1144, 0.4128], ["Mg", 0.2148, 0.3948, 0.7704], ["Mg", 0.6392, 0.6261, 0.8279], ["Mg", 0.6593, 0.5506, 0.5492], ["O", 0.9784, 0.087, 0.6541], ["Dy", 0.3404, 0.1124, 0.6061], ["Dy", 0.1276, 0.8824, 0.9985], ["Mg", 0.9987, 0.1652, 0.9109], ["O", 0.3099, 0.4563, 0.4529], ["O", 0.1405, 0.7437, 0.6447], ["Mg", 0.0655, 0.1043, 0.1815], ["O", 0.672, 0.8369, 0.509], ["Dy", 0.5177, 0.7838, 0.6067], ["O", 0.5196, 0.1143, 0.1537], ["O", 0.7234, 0.5923, 0.3979], ["Mg", 0.4362, 0.4404, 0.563], ["Dy", 0.0979, 0.6435, 0.2427], ["O", 0.8456, 0.8945, 0.9164], ["O", 0.2124, 0.0969, 0.0932], ["O", 0.2019, 0.9711, 0.5902], ["O", 0.7379, 0.5677, 0.702], ["Dy", 0.7567, 0.7752, 0.3459], ["Dy", 0.4689, 0.8514, 0.8825], ["O", 0.9055, 0.8071, 0.6565], ["Dy", 0.5425, 0.1997, 0.3338], ["Mg", 0.1151, 0.6243, 0.7684], ["O", 0.9441, 0.2019, 0.282], ["O", 0.496, 0.6061, 0.5398], ["O", 0.7053, 0.1874, 0.4367], ["O", 0.586, 0.3234, 0.9293], ["Mg", 0.0606, 0.3598, 0.1998], ["O", 0.3918, 0.4315, 0.7311], ["Mg", 0.8835, 0.5372, 0.3662], ["O", 0.1666, 0.2158, 0.5197], ["Mg", 0.0121, 0.7187, 0.5397], ["Dy", 0.1216, 0.4077, 0.4819], ["O", 0.4845, 0.8349, 0.0862], ["Mg", 0.3294, 0.4387, 0.2751], ["Mg", 0.4385, 0.289, 0.8068], ["O", 0.2104, 0.2958, 0.2562], ["O", 0.8346, 0.3907, 0.0015], ["Mg", 0.5708, 0.0575, 0.7245], ["O", 0.8294, 0.1676, 0.8844], ["Dy", 0.0551, 0.9171, 0.7167], ["Dy", 0.366, 0.0026, 0.1188], ["O", 0.3206, 0.8994, 0.2695], ["Dy", 0.99, 0.1164, 0.4628], ["O", 0.7439, 0.6513, 0.9656], ["Dy", 0.8718, 0.7187, 0.8318], ["O", 0.94, 0.5645, 0.5215], ["O", 0.0432, 0.4787, 0.3245], ["O", 0.5855, 0.3894, 0.4846], ["O", 0.7885, 0.3947, 0.258], ["Mg", 0.8341, 0.2885, 0.3835], ["O", 0.3184, 0.4422, 0.0904], ["O", 0.3132, 0.9414, 0.9396], ["Mg", 0.8362, 0.1539, 0.7088], ["O", 0.4361, 0.9587, 0.6766], ["O", 0.942, 0.3036, 0.5134], ["O", 0.1006, 0.0362, 0.8697], ["O", 0.0015, 0.934, 0.1395], ["Mg", 0.8438, 0.9061, 0.0865], ["O", 0.7677, 0.309, 0.7005], ["O", 0.5895, 0.9903, 0.3417], ["Dy", 0.907, 0.4515, 0.6665], ["O", 0.3014, 0.6187, 0.2809], ["O", 0.8679, 0.9491, 0.3977], ["Mg", 0.6281, 0.4693, 0.3117], ["O", 0.7138, 0.8224, 0.1697], ["Mg", 0.3467, 0.7493, 0.1804], ["O", 0.5096, 0.2042, 0.6701], ["Mg", 0.998, 0.4254, 0.9382], ["O", 0.6255, 0.5612, 0.1586], ["Mg", 0.234, 0.1694, 0.3659], ["Mg", 0.2107, 0.8953, 0.4174], ["O", 0.7531, 0.0575, 0.0952], ["O", 0.4935, 0.3677, 0.2435]]}, "run_times": ["r²SCAN and HSE06 on the channel's crystal in our DFT code (4 atoms): 11 s on 16 vCPUs (Intel Xeon).", "melt, quench and vibrations of the glass with PET-MAD, 6 runs (116 atoms): 1,177 to 2,089 s each on 4 vCPUs (AMD EPYC, Intel Xeon).", "r²SCAN relaxation of the glass in our DFT code, 6 runs (116 atoms): 128 to 431 s each on 16 vCPUs (Intel Xeon).", "levels of the glass in our DFT code, once with HSE06 and twice with dielectric-dependent PBE0, 6 runs (116 atoms): 389 to 667 s each on 16 vCPUs (Intel Xeon).", "melt and quench of the insulator on the channel with PET-MAD, 10 runs (306 atoms): 563 to 1,778 s each on 16 vCPUs (AMD EPYC, Intel Xeon).", "r²SCAN relaxation of the stack in our DFT code, 10 runs (396 atoms): 446 to 1,351 s each on 16 vCPUs (Intel Xeon)."]}